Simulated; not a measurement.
{"formula": "GeS2", "space_group": "P4_2/nmc", "property": "electric field gradients and quadrupole couplings", "method": {"name": "r²SCAN+rVV10", "program": "dft", "known_error": "In our tests on 74 crystals, 83 quadrupole couplings of various elements lay typically 10% from the measured ones, and within 25% four times in five, though small ones can be far off."}, "notes": ["The gradients are for atoms at rest. Vzz is the tensor's principal value of largest size. A coupling is the size of eQVzz/h, for the isotope's tabulated quadrupole moment Q (Stone, IAEA, INDC(NDS)-0833, 2021).", "The remaining notes are on the crystal's structure and ground state.", "A real form can lie above another if it is made at high pressure or temperature. DFT can also misrank two forms, as r²SCAN puts rutile above anatase, and hcp Co above bcc.", "The gap in r²SCAN+rVV10 is typically 20 to 30% too narrow, by our tests."], "caution": "The crystal's structure or ground state is in some doubt; see the notes after the results.", "structure": {"origin_choice": 2, "cell": {"a": 3.476, "c": 11.007}, "sites": [["Ge", "2a", 0.75, 0.25, 0.75], ["S", "4d", 0.25, 0.25, 0.1221]], "relaxed_in": "r²SCAN+rVV10", "starting_structure": "a calculated one from the Materials Project"}, "values": {"sites": {"Ge": {"Vzz_1e21_V_per_m2": 0.59, "asymmetry": 0.0, "isotope": "73Ge", "quadrupole_coupling_size_MHz": 2.78, "highest_NQR_line_MHz": 0.464}, "S": {"Vzz_1e21_V_per_m2": -20.3, "asymmetry": 0.48, "Vzz_axis": "at right angles to c", "isotope": "33S", "quadrupole_coupling_size_MHz": 34.0, "highest_NQR_line_MHz": 17.7}}}, "ground_state": {"method": "r²SCAN+rVV10", "program": "dft", "energy_above_hull_meV_per_atom": 26, "magnetic_order": "none"}, "notes_on_the_results": {"notes": ["By Löwdin's projections, S's p orbital along the axis of Vzz holds 1.82 electrons, and the two across it 1.33 each on average. These counts move charge from anions to cations, so they compare only between sites with like neighbours, and to about 0.03 electron. They can explain a change of tens of percent in a gradient, but no smaller one.", "The remaining notes are on the crystal's structure and ground state.", "The crystal lies 26 meV per atom above another structure of this formula, a measured one (COD 1528803) in space group I-42d, whose strongest bonds, judged by their lengths, form a three-dimensional network."]}, "run_times": {"this_property": ["r²SCAN+rVV10 single point with electric field gradients (6 atoms, 288 k-points): 11 s on 4 vCPUs (Intel Xeon).", "r²SCAN+rVV10 single point (6 atoms, 288 k-points): 5 s on 4 vCPUs (AMD EPYC).", "Together these used 64 vCPU-seconds."]}}